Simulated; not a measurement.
{"formula": "TiMoAs2", "space_group": "P-3m1", "property": "optical response and colour of a metal", "method": {"name": "r²SCAN", "program": "dft", "known_error": "In our tests on 21 metals, its reflectance near 633 nm missed the measured one by 4 percentage points in the median, but by 19 to 28 in copper, TiN and AuAl₂, and in an earlier test by 38 in VN."}, "notes": ["The spectrum is that of independent particles, without local fields or spin–orbit coupling. The free electrons' damping isn't calculated, but taken as 0.1 eV. The transitions between bands are smeared by 0.1 eV, and their lifetimes, which would smooth peaks and dips, are left out.", "A reflectance is a flat surface's at normal incidence, and the colour is that of its mirror reflection in daylight. They and ε are means over polarisations. The film is free-standing and has that mean ε, and the sunlight is AM1.5G. The sphere is far smaller than the wavelength, and a value for a range is a mean over photon energy.", "The lowest plasmon is taken as the first energy at which ε₁ rises through zero with an ε₂ under 2, or under 5 if that zero is sharp. The strongest peak of energy loss can lie far higher. Over 8 eV ε₁ often grazes zero, so the plasmon can be many eV wide, and another zero could have counted. Its energy hasn't been tested against measurement."], "caution": "The crystal's structure or ground state is in some doubt; see the notes after the results.", "values": {"unscreened_plasma_energy_of_free_electrons_eV": 3.06, "least_unscreened_plasma_energy_over_polarisations_eV": 2.86, "polarisation_of_plasmon_and_onset": "none, as they are those of the mean ε", "lowest_plasmon_eV": 20.62, "interband_onset_eV": null, "reflectance_percent": {"450 nm": 47, "550 nm": 54, "633 nm": 56, "650 nm": 57}, "permittivity_at_633_nm": {"ε1": -1.5, "ε2": 21}, "interband_ε2": {"0.5 eV": 56, "0.75 eV": 41, "1 eV": 39, "1.25 eV": 35, "1.5 eV": 35, "2 eV": 20, "3 eV": 14, "5 eV": 12}, "plasmonic_quality_−ε1/ε2_at_633_nm": 0.07, "colour_CIELAB": {"L*": 78, "a*": 0, "b*": 6, "C*": 6}, "sunlight_absorbed_by_an_opaque_piece_percent": 43, "daylight_through_a_10_nm_film_percent": 24, "width_of_hyperbolic_range_eV": 0.0, "absorption_of_a_small_sphere_in_water_um2_per_um3": {"400 to 700 nm": 15, "700 to 1350 nm": 4.2}, "mean_interband_ε2_from_800_to_2500_nm": 39}, "structure": {"cell": {"a": 3.356, "c": 6.753}, "sites": [["Ti", "1a", 0, 0, 0], ["Mo", "1b", 0, 0, 0.5], ["As", "2d", "1/3", "2/3", 0.2508]], "relaxed_in": "r²SCAN", "starting_structure": "a calculated one from the Alexandria database"}, "ground_state": {"method": "r²SCAN", "program": "dft", "energy_above_hull_meV_per_atom": 81, "magnetic_order": "none"}, "notes_on_the_results": {"notes": ["The free electrons' plasma energy is 3.06 eV (3.2 across c and 2.9 along c). The mean ε₁ first rises through zero at 0.63 eV, but with an ε₂ of 47 that is too damped to count as a plasmon. The lowest zero that is sharp, or has little loss, is the plasmon at 20.62 eV.", "Up to 8 eV, the mean ε₂ of the transitions between bands has a local peak of 13 at 4.5 eV. It is already over 1 at 0.3 eV, the lowest energy that is looked at, so no onset is given. A clear window, in which it stays under 1 just above the plasmon, is looked for only where the plasmon lies under 5 eV.", "At 633 nm, depending on the polarisation, it reflects 55% across c and 58% along c, a contrast of 3 points.", "The absorption of a small sphere of it in water has no strong, clear peak between 0.5 and 5 eV, but rises to 39 μm² per μm³ by 5 eV. The sphere's plasmon needs ε₁ near −3.5 and a small ε₂.", "From 2.37 eV to 2.79 eV, ε₁ is negative for one polarisation and positive for another, and that is the widest of several such stretches. But to count as hyperbolic it has to be larger in size than ε₂ in both, and no such range is 0.05 eV wide. Within that stretch it comes nearest at 2.56 eV, where ε is 3.7 + 14i across c and −5.4 + 14i along c.", "The remaining notes are on the crystal's structure and ground state.", "Another structure of this formula, one from the Materials Project in space group Pmc2_1, lies 56 meV per atom below the crystal."]}, "run_times": {"this_property": ["r²SCAN single point with independent-particle optics (4 atoms, 1,125 k-points, 60 bands, k·p interpolation between the k-points): 37 s on 4 vCPUs (Intel Xeon)."]}}